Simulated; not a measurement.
{"formula": "CaNi4In6", "space_group": "I-42m", "property": "Bader charges", "method": {"name": "r²SCAN, with Bader's analysis of the density", "program": "our DFT code", "known_error": "In our tests on over 100 crystals, our DFT code's and VASP's mean charges of an element differed by 0.01 e in the median, and by about 0.3 e at most, in perchlorates, where our DFT code's match a calculation with all the electrons."}, "notes": ["A Bader charge is not an oxidation state: in a salt it's usually smaller, and in an alloy it also counts how the atoms share the space.", "Our own script averages the atoms' charges, and gives any maximum of the density on a bond between two like atoms of a non-metal or metalloid to those atoms.", "Electrons between the atoms, as in an electride, count as an atom's unless the density has a maximum there."], "structure": {"cell": {"a": 6.654, "c": 9.547}, "sites": [["Ca", "2a", 0, 0, 0], ["Ni", "8i", 0.1591, 0.1591, 0.4291], ["In", "4c", 0, 0.5, 0], ["In", "8i", 0.1817, 0.1817, 0.7116]], "relaxed_in": "r²SCAN", "starting_structure": "a calculated one from the Alexandria database"}, "values": {"mean_charges_e": {"Ca": 1.36, "Ni": -0.55, "In": 0.14}, "mean_basin_volumes_Å3": {"Ca": 14.4, "Ni": 15.2, "In": 22.7}}, "ground_state": {"method": "r²SCAN", "program": "our DFT code", "energy_above_hull_meV_per_atom": 20, "magnetic_order": "none"}, "run_times": {"this_property": ["Our DFT code, r²SCAN single point with Bader charges (11 atoms, 432 k-points): 53 s on 4 vCPUs (AMD EPYC)."]}}